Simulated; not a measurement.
{"formula": "Ho2FeGa8", "space_group": "P4/mmm", "property": "magnetic ground state among collinear orders", "method": {"name": "r²SCAN", "program": "our DFT code", "known_error": "On metals of V to Ni other than oxides and halides in our tests, it told rightly whether a magnet has a net moment or is an antiferromagnet in 82 of 96, made strong magnets' net moments 14% too large on average, and gave moments to 13 of 22 that have no magnetic order. Its competing phases and elements may have used one too. Put on one zero, their energies agreed within 0.13 meV per atom in nine of ten, but about one magnetic run in fifty ended in another state."}, "notes": ["The moments are spins alone, and a site's is that within a sphere whose radius is about 0.4 of its atom's shortest bond.", "Ho is calculated as trivalent, with its 4f electrons held in the core, so their moment and levels are left out. Its PAW file is pslibrary's, regenerated with an added f projector that was set by agreement with VASP.", "r²SCAN puts the magnetic metals Cr, Fe and Co too low in energy beside many of their compounds, so one that has been made can seem unstable, most of all where that element is among its competing phases.", "r²SCAN can give a metal moments that are too large, or that the real one lacks, and can choose the wrong order."], "caution": "Some of these results are doubtful; see the notes after them.", "values": {"magnetic_order_without_4f_moments": "antiferromagnetic", "kind_of_order_is_decided_in_this_method": true, "net_moment_without_4f_moments_μB_per_formula_unit": 0.0, "site_moments_without_4f_moments_μB": {"Fe": [2.02, -2.02]}, "list_of_orders": [{"order": "the ground state's order (spins opposed in all of the Fe–Fe pairs at 4.19 Å and all at 11.07 Å)", "energy_meV_per_magnetic_atom": -174}, {"order": "spins opposed in all of the Fe–Fe pairs at 4.19 Å and none at 11.07 Å", "energy_meV_per_magnetic_atom": -160}, {"order": "spins opposed in half of the Fe–Fe pairs at 4.19 Å and none at 11.07 Å", "energy_meV_per_magnetic_atom": -53}, {"order": "spins opposed in half of the Fe–Fe pairs at 4.19 Å and all at 11.07 Å", "energy_meV_per_magnetic_atom": -45}, {"order": "parallel spins (1.6 μB on Fe)", "energy_meV_per_magnetic_atom": 0}]}, "structure": {"cell": {"a": 4.199, "c": 11.056}, "sites": [["Ho", "2g", 0, 0, 0.3079], ["Fe", "1a", 0, 0, 0], ["Ga", "2e", 0, 0.5, 0.5], ["Ga", "2h", 0.5, 0.5, 0.3063], ["Ga", "4i", 0, 0.5, 0.1179]], "relaxed_in": "r²SCAN", "starting_structure": "a calculated one from the Materials Project"}, "ground_state": {"method": "r²SCAN", "program": "our DFT code", "energy_above_hull_meV_per_atom": 13}, "notes_on_the_results": {"notes": ["By their coarse meshes of k-points, the list's energies can be several meV off.", "Spins are opposed in all of the Fe–Fe pairs at 4.20 Å and in none at 5.94 Å. The spins form alternating (111) layers, 2.9 Å apart.", "This is the lowest state found from 11 collinear starts. The list's distances and energies, per Fe, are from rougher runs with fewer k-points, on the structure relaxed from parallel spins. With the two compared states relaxed and with the full k-points, this state lies 169 meV per Fe below parallel spins. The list leaves out further states, from −20 up."]}}